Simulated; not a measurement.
{"formula": "Mg2SnSiP4", "space_group": "I-4", "property": "point defect", "of": {"defect": "C on P's site"}, "method": {"name": "HSE06 supercell at one k-point, with the atoms held where r²SCAN left them after a search in PBEsol, and corrected for its size", "program": "VASP 6.6.1, with our DFT code for the band gap and the permittivities, and pydefect 0.10.1 for the correction", "known_error": "Only two deep acceptors' levels were checked, which were 0.06 and 0.13 eV deeper than measured."}, "notes": ["Charges from +1 to −1 were calculated, in a supercell of 48 atoms whose images lie 10.7 Å apart. There, at one mean-value k-point, away from Γ, VASP relaxed six defect structures with PBEsol, and then, with r²SCAN, the best at each charge that the defect held. A relaxation stops, often at its first step in the second functional, once it is predicted to gain under 4 meV more in the first or 8 meV in the second, and that gain is counted. One that runs out of steps may have up to 50 meV left. The size correction (after Kumagai and Oba) uses a static permittivity of 10.3 to 10.9 by axis.", "VASP then ran HSE06 on three of the defect's structures and on the perfect cell, with the atoms held. Those are the states that were stable in r²SCAN or might become so, and the hybrid hasn't tested any other charge. The valence-band top is the perfect cell's highest level, moved by r²SCAN's step from its k-point to the true top, and the gap of 2.3 eV is HSE06's by our DFT code. These values leave out spin–orbit coupling, which hardly changes the ground state's gap.", "Only the nearest neighbours are listed, so longer bonds may be left out.", "The remaining notes are on the crystal's structure and ground state.", "The gap in r²SCAN is typically 20 to 30% too narrow, by our tests."], "structure": {"cell": {"a": 5.8, "c": 10.888}, "sites": [["Mg", "2a", 0, 0, 0], ["Mg", "2c", 0, 0.5, 0.25], ["Sn", "2b", 0, 0, 0.5], ["Si", "2d", 0, 0.5, 0.75], ["P", "8g", 0.2287, 0.273, 0.8661]], "relaxed_in": "r²SCAN", "starting_structure": "a calculated one from the Open Quantum Materials Database"}, "values": {"host_band_gap_eV": 2.34, "stable_charges": [0, -1], "transition_levels": [{"charges": "0/-1", "above_valence_band_eV": 0.43, "below_conduction_band_eV": 1.91}]}, "ground_state": {"method": "r²SCAN", "program": "our DFT code", "energy_above_hull_meV_per_atom": 4, "magnetic_order": "none"}, "notes_on_the_results": {"notes": ["As the Fermi level rises through the gap, the defect's charge goes from 0 to −1. (0/−1) lies 0.43 eV above the valence-band top and 1.91 eV below the conduction-band bottom. No positive state was found to be stable in the gap.", "Counting from the valence-band top, the study from r²SCAN's energies, in the same gap, has (0/−1) at 0.49 eV.", "At a charge of −1, it has 1 Si at 1.84 Å, 1 Sn at 2.17 Å and 2 Mg at 2.19 to 2.22 Å, where P had 1 Si at 2.26 Å, 1 Sn at 2.52 Å and 2 Mg at 2.53 to 2.57 Å. At a charge of 0, with one unpaired electron and 54% of the atoms' spin on one C, it has 1 Si at 1.87 Å, 1 Sn at 2.20 Å and 2 Mg at 2.24 to 2.38 Å, where P had 1 Si at 2.26 Å, 1 Sn at 2.52 Å and 2 Mg at 2.53 to 2.57 Å."]}, "run_times": {"this_property": ["Our DFT code, r²SCAN single point (8 atoms, 4×4×4 k-mesh): 6 s on 4 vCPUs (AMD EPYC).", "Our DFT code, HSE06 single point with band energies (8 atoms, 4×4×4 k-mesh, bands at 2 k-points): 41 s on 16 vCPUs (AMD EPYC).", "Our DFT code, r²SCAN single point with band energies (8 atoms, 5×5×5 k-mesh, bands at 4 k-points): 9 s on 4 vCPUs (AMD EPYC).", "Our DFT code, r²SCAN DFPT Γ-point phonons, permittivity and Born charges with their ground state (8 atoms, 75 k-points, further k-points of its own for the field's response): 23 s on 16 vCPUs (AMD EPYC).", "pydefect, finite-size charge corrections, 15 runs: 2 to 4 s each on 4 vCPUs, summing to 39 s.", "Its runs, timed or not, include those on the perfect crystal, and the semilocal search for the defect's structures."]}}